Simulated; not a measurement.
{"formula": "CdIn4As4S", "space_group": "R3m", "property": "point defect", "of": {"defect": "Sn on In's site", "site": ["In", "3a", 0, 0, 0.6003]}, "method": {"name": "HSE06 supercell at one k-point, with the atoms held where r²SCAN+rVV10 left them after a search in PBEsol, and corrected for its size", "program": "VASP 6.6.1, with our DFT code for the band gap and the permittivities, and pydefect 0.10.1 for the correction", "known_error": "Twenty donors' levels were 0.13 eV from measured ones on average, but the eight deeper than 0.1 eV were 0.3 off and the worst 1.2."}, "notes": ["A shallow level's depth isn't the hybrid's own, since the model takes its mass and permittivity from the study in r²SCAN."], "caution": "Some of these results are doubtful; see the notes after them.", "values": {"host_band_gap_eV": 0.47, "stable_charges": [1, 0], "transition_levels": [{"charges": "+1/0", "above_valence_band_eV": 0.47, "below_conduction_band_eV": 0.0, "kind": "shallow donor"}]}, "structure": {"cell": {"a": 4.275, "c": 52.262}, "sites": [["Cd", "3a", 0, 0, 0], ["In", "3a", 0, 0, 0.1996], ["In", "3a", 0, 0, 0.3983], ["In", "3a", 0, 0, 0.6003], ["In", "3a", 0, 0, 0.7988], ["As", "3a", 0, 0, 0.1489], ["As", "3a", 0, 0, 0.5496], ["As", "3a", 0, 0, 0.7481], ["As", "3a", 0, 0, 0.9504], ["S", "3a", 0, 0, 0.3504]], "relaxed_in": "r²SCAN+rVV10", "starting_structure": "a calculated one from the Materials Project"}, "ground_state": {"method": "r²SCAN+rVV10", "program": "our DFT code", "energy_above_hull_meV_per_atom": 13, "magnetic_order": "none"}, "notes_on_the_results": {"notes": ["Charges from +1 to −1 were calculated, in a supercell of 70 atoms whose images lie 11.3 Å apart. There, at one mean-value k-point, away from Γ, VASP relaxed 13 defect structures with PBEsol, and then, with r²SCAN+rVV10, the best at each charge that the defect held. A relaxation stops, often at its first step in the second functional, once it is predicted to gain under 4 meV more in the first or 8 meV in the second, and that gain is counted. One that runs out of steps may have up to 50 meV left. The size correction (after Kumagai and Oba) uses a static permittivity of 12.6 to 12.9 by axis, from our DFT code's perturbation theory with r²SCAN. That functional gives this crystal a direct gap of only 0.19 eV, so the permittivity is a rough one, from a coarse k-mesh that avoids the points of high symmetry. Of three sites it is on the one that is lowest at a charge of +1, by 0.18 and 0.53 eV in PBEsol. Its other charges were started only there, and on another site its levels may differ. Of the four sites that In has, only three were calculated.", "VASP then ran HSE06 on two of the defect's structures and on the perfect cell, with the atoms held. Those are the states that were stable in r²SCAN or might become so, and the hybrid hasn't tested any other charge. The valence-band top is the perfect cell's highest level, moved by r²SCAN's step from its k-point to the true top, and the gap of 0.5 eV is HSE06's by our DFT code.", "As the Fermi level rises through the gap, the defect's charge goes from +1 to 0. (+1/0) is shallow: no deeper state of its electron was found, and a hydrogen-like model with a calculated band mass of 0.059 free-electron masses binds it by under 0.01 eV. No negative state was found to be stable in the gap.", "Counting from the valence-band top, the study from r²SCAN+rVV10's energies, in the same gap, has (+1/0) shallow, under 0.01 eV from the conduction-band bottom by a hydrogen-like model.", "At a charge of +1, it has 4 As at 2.60 to 2.64 Å, where In had 4 As at 2.62 to 2.65 Å.", "At a charge of −1 the extra electrons spread widely from each of the search's usual starting structures that settled in PBEsol, whose conduction band lies too low. So four distorted starting structures were relaxed again at a k-point where that band lies 0.28 eV higher. The lowest structure that kept those electrons localised was relaxed in r²SCAN+rVV10 at the usual k-point, and kept them there too.", "With so narrow a gap in r²SCAN the bands are far from parabolic, so the band mass is rough, and so is a shallow level's depth. Only the nearest neighbours are listed, so longer bonds may be left out.", "The remaining notes are on the crystal's structure and ground state.", "In r²SCAN+rVV10, a gap as narrow as this crystal's is often half the real one, or less."]}, "run_times": {"this_property": ["Our DFT code, r²SCAN single point, 2 runs (10 atoms): 8 s (49 k-points) and 16 s (169 k-points) on 4 vCPUs (AMD EPYC).", "Our DFT code, r²SCAN single point with band energies, 4 runs (10 atoms, 100 k-points): from 12 s (bands at 8 k-points) to 32 s (bands at 55 k-points) on 4 vCPUs, summing to 70 s.", "Our DFT code, HSE06 single point (10 atoms, 64 k-points): 59 s on 16 vCPUs (AMD EPYC).", "Our DFT code, HSE06 single point with band energies (10 atoms, 64 k-points, bands at 3 k-points): 1.8 min on 16 vCPUs (AMD EPYC).", "Our DFT code, r²SCAN DFPT permittivity and Born charges with their ground state (10 atoms, 25 k-points): 3.0 min on 4 vCPUs (AMD EPYC 9R45).", "Our DFT code, r²SCAN DFPT Γ-point phonons with their ground state (10 atoms, 25 k-points): 42 min on 4 vCPUs (Intel Xeon 6975P-C).", "pydefect, finite-size charge corrections, 14 runs: 2 to 4 s each on 4 vCPUs (AMD EPYC), summing to 30 s.", "Its runs, timed or not, include those on the perfect crystal, and the semilocal search for the defect's structures."]}}